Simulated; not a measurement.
{"formula": "FeNb3Se8S2", "space_group": "Pm", "property": "magnetic ground state among collinear orders", "method": {"name": "r²SCAN+rVV10", "program": "dft", "known_error": "On metals of V to Ni other than oxides and halides in our tests, it told rightly whether a magnet has a net moment or is an antiferromagnet in 82 of 96, made strong magnets' net moments 14% too large on average, and gave moments to 13 of 22 that have no magnetic order. Its competing phases and elements may have used any of our builds. Put on one zero, their energies agreed within 0.13 meV per atom in nine of ten, but about one magnetic run in fifty ended in another state."}, "notes": ["The moments are spins alone, and a site's is that within a sphere whose radius is about 0.4 of its atom's shortest bond.", "A label such as Nb1 counts that element's sites, in the structure's order.", "Plain r²SCAN's moments in the antiferromagnetic metals that we tested were about right where the measured ones are large, but 1 to 2 μB too high where those are about 2 μB or less. Plain r²SCAN also gives moments, small or large, to many metals that have no magnetic order.", "Without a U, r²SCAN+rVV10 can turn an insulating sulfide or selenide with moments into a metal, as r²SCAN did GaV₄S₈ in our tests, though most such metals had no gap in HSE06 either."], "caution": "Some of these results are doubtful; see the notes after them.", "values": {"magnetic_order": "antiferromagnetic", "kind_of_order_is_decided_in_this_method": false, "net_moment_μB_per_formula_unit": 0.0, "site_moments_μB": {"Fe": [3.02, -3.02], "Nb1": [0.05, -0.05], "Nb2": [0.31, -0.31], "Se8": [0.03, -0.03], "S2": [0.04, -0.04]}, "list_of_orders": [{"order": "the ground state's order (spins opposed in none of the Fe–Fe pairs at 3.49 Å, all at 9.08 Å and none at 10.43 Å)", "energy_meV_per_magnetic_atom": -3.1}, {"order": "parallel spins on Fe with Nb2 opposed", "energy_meV_per_magnetic_atom": 0}, {"order": "spins opposed in none of the Fe–Fe pairs at 3.49 Å, all at 9.08 Å and all at 10.43 Å", "energy_meV_per_magnetic_atom": 0.9}, {"order": "spins opposed in none of the Fe–Fe pairs at 3.49 Å, none at 9.08 Å and all at 10.43 Å", "energy_meV_per_magnetic_atom": 2.8}, {"order": "spins opposed in all of the Fe–Fe pairs at 3.49 Å, all at 9.08 Å and none at 10.43 Å", "energy_meV_per_magnetic_atom": 30}]}, "structure": {"cell": {"a": 9.08, "b": 3.492, "c": 10.429, "beta": 115.46}, "sites": [["Fe", "1a", 0, 0, 0], ["Nb", "1a", 0.2799, 0, 0.5522], ["Nb", "1b", 0.0958, 0.5, 0.8281], ["Nb", "1b", 0.8216, 0.5, 0.2741], ["Se", "1a", 0.0405, 0, 0.2777], ["Se", "1a", 0.3168, 0, 0.8275], ["Se", "1a", 0.5823, 0, 0.1522], ["Se", "1a", 0.7106, 0, 0.4031], ["Se", "1b", 0.0609, 0.5, 0.5475], ["Se", "1b", 0.3876, 0.5, 0.4222], ["Se", "1b", 0.5228, 0.5, 0.673], ["Se", "1b", 0.7883, 0.5, 1.001], ["S", "1a", 0.8898, 0, 0.7491], ["S", "1b", 0.1962, 0.5, 0.0742]], "relaxed_in": "r²SCAN+rVV10", "starting_structure": "a calculated one from the Materials Project"}, "ground_state": {"method": "r²SCAN+rVV10", "program": "dft", "energy_above_hull_meV_per_atom": 27}, "notes_on_the_results": {"notes": ["By their coarse meshes of k-points, the list's energies can be several meV off.", "The magnetic order is undecided, since the lowest states are too close to rank with confidence. One of them has a net moment of 2.7 μB per formula unit, and the values are for another. Spins are parallel out to 6.98 Å, and opposed in all of the Fe–Fe pairs at 9.08 Å and in all at 9.73 Å. The spins form alternating (100) layers, 8.2 Å apart.", "This is the lowest state found from 21 collinear starts. The list's distances and energies, per Fe, are from rougher runs with fewer k-points, on one structure close to the final one. With the two compared states relaxed and with the full k-points, this state lies 2.5 meV per Fe below the state whose large Fe spins are parallel. The list leaves out further states, from +30 up."]}}